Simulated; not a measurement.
{"formula": "YSc2N3", "space_group": "P-3m1", "property": "point defect", "of": {"defect": "interstitial Sc"}, "method": {"name": "r²SCAN supercell at one k-point, searched from several starting structures in PBEsol, relaxed in VASP, given its energies by single points in our DFT code, corrected for its size, and set against HSE06's band edges", "program": "VASP 6.6.1 for the supercells' structures, with our DFT code for their energies, our DFT code for the band edges and the permittivity, and pydefect 0.10.1 for the correction", "known_error": "This sort of defect wasn't checked systematically, but donors' levels deeper than 0.1 eV were 0.4 eV from measured ones on average, and anion vacancies' 0.6 eV; formation energies were 0.5 eV off for Schottky and Frenkel pairs, nearly all in halides, and a like calculation of neutral oxygen vacancies was 0.8 eV off. All those tests but the oxygen vacancies' had VASP's energies for the supercells, and not our DFT code's. The cells weren't relaxed again in our DFT code, which would usually change the energies only slightly."}, "notes": ["Charges from +3 to +1 were calculated, in a supercell of 54 atoms whose images lie 9.8 Å apart. There, at one mean-value k-point, away from Γ, VASP relaxed six defect structures with PBEsol, and then, with r²SCAN, the best at each charge that the defect held. A relaxation stops, often at its first step in the second functional, once it is predicted to gain under 4 meV more in the first or 8 meV in the second, and that gain is counted. One that runs out of steps may have up to 50 meV left. The size correction (after Kumagai and Oba) uses a static permittivity of 59.", "Only its likeliest places were calculated, so a lower one may have been missed. Only the nearest neighbours are listed, so longer bonds may be left out."], "caution": "Some of these results are doubtful; see the notes after them.", "values": {"host_band_gap_eV": 0.91, "stable_charges": [3, 2, 1, 0], "further_charges_may_be_stable": true, "transition_levels": [{"charges": "+3/+2", "above_valence_band_eV": 0.9, "below_conduction_band_eV": 0.01, "kind": "shallow donor"}, {"charges": "+2/+1", "above_valence_band_eV": 0.91, "below_conduction_band_eV": 0.0, "kind": "shallow donor"}, {"charges": "+1/0", "above_valence_band_eV": 0.91, "below_conduction_band_eV": 0.0, "kind": "shallow donor"}], "formation_energy_with_fermi_level_at_valence_band_top_eV": {"+3": 1.84, "+2": 2.75, "+1": 3.65, "0": 4.57}, "formation_energy_with_fermi_level_in_mid_gap_eV": 3.21, "growth_for_these_energies": {"favours_the_defect": "most", "chemical_potentials_from_elements_at_0_K_eV": {"Sc": -0.44}, "in_equilibrium_with": ["the phases into which the crystal would decompose, in its place", "elemental Y", "solid ScN from the Materials Project", "solid YN from the Materials Project"]}, "opposite_growth": {"chemical_potentials_from_elements_at_0_K_eV": {"Sc": -3.33}, "in_equilibrium_with": ["the phases into which the crystal would decompose, in its place", "N₂ gas at 1000 K and 1 bar", "solid ScN from the Materials Project"], "adds_to_formation_energy_eV": 2.89}}, "structure": {"cell": {"a": 3.278, "c": 8.029}, "sites": [["Y", "1a", 0, 0, 0], ["Sc", "2d", "1/3", "2/3", 0.3404], ["N", "1b", 0, 0, 0.5], ["N", "2d", "1/3", "2/3", 0.8198]], "relaxed_in": "r²SCAN", "starting_structure": "a calculated one from the Open Quantum Materials Database"}, "ground_state": {"method": "r²SCAN", "program": "our DFT code", "energy_above_hull_meV_per_atom": 54, "magnetic_order": "none"}, "notes_on_the_results": {"notes": ["Aligned by the mean electrostatic potential, HSE06's valence-band top lies 0.42 eV below r²SCAN's, and its conduction-band bottom 0.13 eV above r²SCAN's, whose gap is 0.36 eV with the supercell's settings. Unless it is said below, a deep level stays put while those edges move, so its depth changes by that edge's shift.", "The formation energies and levels are from single points in our DFT code with r²SCAN, at the same k-point, on the structures that VASP relaxed: the perfect cell's and the defect's at a charge of +3. The elements' energies are our DFT code's too, as the chemical potentials are. The structures, the spins, the orbitals that decide which states count and the band masses are VASP's. So are r²SCAN's own gap and band edges above.", "The level (+3/+2) is shallow: no deeper state of its electron was found by a search that began in PBEsol, and a hydrogen-like model with a calculated band mass of 0.24 free-electron masses binds it by under 0.01 eV. The level (+2/+1) is shallow: no deeper state of its electron was found by a search that began in PBEsol, and a hydrogen-like model with a calculated band mass of 0.24 free-electron masses binds it by under 0.01 eV. The level (+1/0) is shallow: no supercell had that charge, and a hydrogen-like model with a calculated band mass of 0.24 free-electron masses binds it by under 0.01 eV.", "At a charge of +3, it has 4 N at 2.01 Å and 3 Sc at 2.42 Å.", "These energies put the crystal 54 meV per atom above its competing phases of other formulas, so it is taken as level with them, which narrows the chemical potentials' range or fixes them. From its element at 0 K, whatever else that would form, it costs 0.44 eV less.", "Where Sc has a partly filled d or f shell, its levels are less sure, since r²SCAN misplaces such a shell. No run was made at a charge of 0, so a deeper state there isn't ruled out. No run was made at a negative charge, since the search stops where PBEsol shows no level of the defect's own for more electrons, so such a state isn't ruled out.", "N₂ is taken as no richer than at 1000 K and 1 bar, and all else is at 0 K. No growth is in equilibrium with so unstable a crystal. Its own atoms' chemical potentials are on average 0.05 eV higher than those that are used, and one element's may be many times that, which would shift the formation energies, but not the levels.", "The remaining notes are on the crystal's structure and ground state.", "In r²SCAN, a gap as narrow as this crystal's is often half the real one, or less."]}, "run_times": {"this_property": ["Our DFT code, r²SCAN single point, 3 runs: from 7 s (6 atoms, 144 k-points) to 33 s (54 atoms, 1 k-point) on 4 vCPUs (Intel Xeon), summing to 53 s.", "Our DFT code, HSE06 single point with band energies (6 atoms, 243 k-points, bands at 1 k-point): 19 s on 16 vCPUs (AMD EPYC).", "Our DFT code, r²SCAN single point with band energies (6 atoms, 243 k-points, bands at 4 k-points): 4 s on 4 vCPUs (Intel Xeon 6975P-C).", "Our DFT code, r²SCAN DFPT Γ-point phonons, permittivity and Born charges with their ground state (6 atoms, 400 k-points, 1,176-point k-mesh for the density and further k-points of its own for the field's response): 26 s on 16 vCPUs (AMD EPYC).", "pydefect, finite-size charge corrections, 7 runs: 2 to 3 s each on 4 vCPUs (Intel Xeon), summing to 18 s.", "Its runs, timed or not, include those on the perfect crystal, and any on an element, but not those behind its hull of competing phases."]}}